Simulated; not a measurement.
{"formula": "Sr3O(CO4)", "space_group": "I4/mcm", "property": "band gap", "method": {"name": "HSE06, without phonons or spin–orbit coupling, but for the values that name the coupling", "program": "dft"}, "notes": ["Coordinates of k are in the reciprocal axes of the conventional cell."], "structure": {"cell": {"a": 6.816, "c": 10.023}, "sites": [["Sr", "4a", 0, 0, 0.25], ["Sr", "8h", 0.1814, 0.6814, 0], ["C", "4b", 0, 0.5, 0.25], ["O", "4c", 0, 0, 0], ["O", "16l", 0.1182, 0.6182, 0.3328]], "relaxed_in": "r²SCAN", "starting_structure": "a guess, made by putting other elements into a known structure and scaling its cell"}, "values": {"band_gap_eV": 6.58, "gap_type": "indirect, but nearly direct", "valence_top_at": "zone-boundary point k = (0, 0, 1)", "conduction_bottom_at": "Γ", "least_direct_gap_eV": 6.6, "least_direct_gap_at": "zone-boundary point k = (0, 0, 1)", "band_gap_with_spin_orbit_eV": 6.58}, "ground_state": {"method": "r²SCAN", "program": "dft", "energy_above_hull_meV_per_atom": 71, "band_gap_eV": 5.47, "magnetic_order": "none"}, "notes_on_the_results": {"notes": ["Spin–orbit coupling doesn't change the gap in r²SCAN on this structure, and so is taken not to change HSE06's."], "on_the_method": {"known_error": "In our tests on 19 crystals other than halides to which it gave over 6 eV, HSE06 missed the measured gap, mostly an edge of absorption, by 0.65 eV on average, and was usually too narrow."}}, "run_times": {"this_property": ["HSE06 single point with band energies (18 atoms, 3×3×3 k-mesh, bands at 4 k-points): 14 s on 16 vCPUs (AMD EPYC).", "r²SCAN+SOC single point with band energies (18 atoms, 75 k-points, with a search for the band edges over many further k-points): 20 s on 16 vCPUs (AMD EPYC).", "Together these used 9.1 vCPU-minutes.", "Of these, the runs added for a study of the band edges with spin–orbit coupling (methods run: r²SCAN+SOC) used 5.3 vCPU-minutes.", "A calculation may also rest on runs that weren't added for it."]}}